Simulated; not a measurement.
{"series": "The dislocations of Al, each in its lowest form found", "what_changes": "the dislocation", "about": "These values are gathered from the members' own records, and the series may have further members that aren't given here. A pair of members is compared in the methods that have both. The methods disagree on it if two put it in opposite orders, each by more than any stated margin, and it's otherwise too close to tell if one is within that margin. Signs are counted likewise. A percentage is null where the mean size is within the margin. Agreement between methods doesn't show that they're right.", "quantities": [{"quantity": "the excess energy in that array, in eV for each Å of line", "methods_and_checks": ["Plane-wave PAW DFT, on periodic arrays of dislocations 1 to 4 nm apart. PBEsol relaxed the structures, or RPBE those of Fe, Co and Ni, and the other methods are single points. Three cores were compared with electron micrographs, within a check that failed on semiconductors. r²SCAN makes Al's Lomer core compact, as seen. In PBEsol, Ti's prismatic edge is 7% too narrow, and the partials of Al's 60° dislocation are 24% too far apart (18–36% by other fits, with 30% allowed). Energies, bond lengths and all other cores, including every bcc one, are unchecked."], "members": [{"member": "1/2⟨110⟩ 60° dislocation", "note": "Its shear moduli moved by 10 to 20% between the two finest k-meshes tried, and K and the core's energy rest on them.", "PBEsol": 0.402, "r²SCAN": 0.496, "RPBE": 0.368}, {"member": "1/2⟨110⟩ edge dislocation", "note": "Its shear moduli moved by 10 to 20% between the two finest k-meshes tried, and K and the core's energy rest on them.", "PBEsol": 0.419, "r²SCAN": 0.514, "RPBE": 0.384}, {"member": "Lomer edge dislocation", "note": "Its shear moduli moved by 10 to 20% between the two finest k-meshes tried, and K and the core's energy rest on them.", "PBEsol": 0.692, "r²SCAN": 0.829, "RPBE": 0.627}], "agreement": {"margin": 0.005, "all methods": {"on_each_member's_sign": {"agree": 3, "disagree": 0}, "on_each_pair's_order": {"agree": 3, "disagree": 0}}, "r²SCAN against PBEsol": {"on_each_member's_sign": {"agree": 3, "disagree": 0}, "on_each_pair's_order": {"agree": 3, "disagree": 0}, "mean_difference": 0.109, "mean_absolute_difference_as_percent_of_the_mean_size": 21.5, "mean_absolute_difference_in_changes_between_members_as_percent_of_their_mean_size": 14.8}, "RPBE against PBEsol": {"on_each_member's_sign": {"agree": 3, "disagree": 0}, "on_each_pair's_order": {"agree": 3, "disagree": 0}, "mean_difference": -0.0447, "mean_absolute_difference_as_percent_of_the_mean_size": 8.9, "mean_absolute_difference_in_changes_between_members_as_percent_of_their_mean_size": 10.7}}}]}